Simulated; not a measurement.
{"formula": "CrSiS3", "space_group": "R-3", "property": "magnetocrystalline anisotropy and orbital moments", "method": {"name": "r²SCAN with spin–orbit coupling, in the projected form, by second variation", "program": "dft", "known_error": "On insulators with first-row d³ or high-spin d⁵ ions in our tests, it missed the measured anisotropy by up to 0.35 meV per magnetic atom. On eight of those in the DFT code, second variation missed by up to 0.13 meV, which was half of that crystal's measured value, and gave the wrong sign for one with a tiny anisotropy. r²SCAN has no unique form for spins that can tilt. On 60 random magnets with small cells, in the DFT code but with older PAW data and coarser k-meshes, the spin–orbit part in its multicollinear form, which we trust less, differed from the projected form's by a median of 21%, and had the other sign for 6. In the projected form, second variation came within 10% of self-consistent runs for 56 of the 58 of those that had both."}, "notes": ["The anisotropy is for 0 K, and includes the dipolar energy. We haven't tested the orbital moments against measurements.", "The remaining notes are on the crystal's structure and ground state.", "Without a U, the gap in r²SCAN+rVV10 of a compound with moments on an open d shell can be several times too narrow.", "r²SCAN+rVV10 can choose the wrong magnetic order, or give one to a crystal that really has none."], "caution": "Some of these results are doubtful; see the notes after them.", "structure": {"cell": {"a": 5.894, "c": 18.845}, "sites": [["Cr", "6c", 0, 0, 0.1663], ["Si", "6c", 0, 0, 0.4414], ["S", "18f", 0.0014, 0.356, 0.4179]], "relaxed_in": "r²SCAN+rVV10", "starting_structure": "a guess, made by putting other elements into another crystal's structure, and relaxing or resizing it with learned potentials"}, "values": {"anisotropy_constant_MJ_per_m3": 0.013, "anisotropy_energy_meV_per_magnetic_atom": 0.0074, "easy_axis": "c", "direction_is_clear_of_the_known_error": false, "orbital_moments_μB": {"spins along c": {"Cr": -0.016}, "spins along a": {"Cr": -0.015}}}, "ground_state": {"method": "r²SCAN+rVV10", "program": "dft", "energy_above_hull_meV_per_atom": 25, "magnetic_order": "antiferromagnetic"}, "notes_on_the_results": {"notes": ["In the calculated order, spins are opposed in all of the Cr–Cr pairs at 3.40 Å. The real crystal's pattern can be another.", "Spin–orbit coupling is added to the collinear state by second variation. In r²SCAN the spin moments within atomic spheres are Cr ±2.75 μB. Without spin–orbit coupling, and on a rough k-mesh, the gap is about 1.9 eV.", "The easy axis comes out as c. Spins at right angles to it, along a, cost 0.0074 meV per magnetic atom more, so K = 0.0126 MJ/m³, to within about 0.0018 from the k-points and their smearing. K is less than semilocal functionals usually miss by in an insulator, so which direction is easier isn't settled.", "In meV per magnetic atom, the energy along a less that along c is made of −0.0134 from spin–orbit coupling in second variation and +0.0209 from the dipolar fields between the atoms (without a sample's shape). Half the change in each element's spin–orbit energy is Cr −0.0225, Si −0.0001, S +0.0094. That splits what two elements cause together equally between them, and would add up to the first part if second order were exact.", "Orbital moments are means over a site's atoms, projected on orthogonalised (Löwdin) atomic orbitals, in second variation, and positive where parallel to the atom's spin.", "The dipolar part is summed over the spin density of the run without spin–orbit coupling. It leaves out each atom's field on itself, taking an atom to be all the points that lie nearest to it. With touching spheres as the atoms, it would be +0.0183 meV per magnetic atom, in place of +0.0209.", "In its projected form, r²SCAN sees the spin density only along the direction that is being tested, so a tilt of the spins away from that direction has no exchange field.", "The finest k-mesh has 512 points, with a smearing of 0.05 eV. The directions are compared by their free energies at that smearing. The PAW data and the cutoff, of 528 eV, are the defaults of the DFT code."]}, "run_times": {"this_property": ["r²SCAN single point (10 atoms, 4×4×4 k-mesh, spin-polarised): 12 s on 4 vCPUs (Intel Xeon).", "NumPy and SciPy, dipolar sum over the spin density: 6 s on 4 vCPUs (Intel Xeon).", "r²SCAN single point with force-theorem magnetic anisotropy, continued from the converged state (10 atoms, 4×4×4 k-mesh, 8×8×8 k-mesh for the non-self-consistent bands, spin-polarised): 83 s on 4 vCPUs (Intel Xeon).", "Together these used 6.7 vCPU-minutes."]}}